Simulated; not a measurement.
{"reaction": "CuCp2 + H2O → CuCp(OH) + CpH", "what": "Exchange of Cp in bis(cyclopentadienyl)copper with H2O, in the gas", "ligands": {"Cp": "cyclopentadienyl", "OH": "hydroxo"}, "about": "Each species is calculated as one uncharged molecule in vacuum, in its lowest form found, whatever its form in a real solid, liquid or vapour. Molecules are chosen to fill series, and some have never been made.", "series": ["Exchange of Cp in MCp2 with H2O, in the gas", "Exchange of X in CuX2 with H2O, in the gas"], "method": {"program": "The DFT code, in Gaussian basis sets, with all electrons and scalar relativity (X2C).", "structures": "Shapes, conformers and spins were searched with the learned potential OrbMol-v2. The lowest few of each spin were then relaxed in PBE0-D3(BJ), which also gave the harmonic vibrations. That used x2c-TZVPPall on C and H, and the energies' basis on other atoms.", "energies": "Single points on those structures, each with a search for lower electronic states, in x2c-TZVPPall (quadruple zeta from K on) with added diffuse functions, and with no counterpoise correction. Open shells are unrestricted, and so is a singlet where that lowers it. Each species has the spin that is lowest in ωB97M-V, which is the main method. ωB97M(2) is a double hybrid. Its second-order term can fail badly for a partly filled d shell, above all in the first row.", "CCSD(T)": "On restricted Hartree–Fock orbitals, in x2c-TZVPPall, plus MP2's change on going to x2c-QZVPPall with added diffuse functions. Hf to Hg instead have cc-pwCVTZ-PP and cc-pwCVQZ-PP, with core potentials. The valence is correlated, with any shells just under it, and the rest is frozen. It isn't extrapolated to a complete basis.", "thermal_terms": "An ideal gas at 1 bar, of rigid rotors with PBE0-D3(BJ)'s unscaled harmonic vibrations. The entropy of modes under about 100 cm⁻¹ is damped by Grimme's formula. Only one conformer counts, so entropies and free energies of floppy molecules are rough. All the methods share these terms, and the spin–orbit shift.", "charges_and_bond_orders": "Intrinsic charges and spin populations come from the DFT code's own form of intrinsic atomic orbitals, and bond orders are Wiberg–Mayer indices in similar orbitals.", "spin_orbit_coupling": "Only degenerate radicals' first-order lowering is counted, from their PBE0 orbitals, or for a free atom from the DFT code's built-in PBE atom."}, "check_against_measurements": "This reaction counts as unchecked, as the check had too few cases like it. On 30 measured exchange enthalpies (nearly all the mean, per ligand, of replacing all of a centre's halides, methyls or hydrides with HF or water), ωB97M-V is off by a mean of 5 kJ/mol (11%), and passes the marks that were set beforehand.", "check_of_the_search": "Of 139 random reactions that were searched again, with 2.5 times the effort and other random starts, 0 of 263 species and 2 of 32 saddles came out over 4 kJ/mol lower. The largest fall in a barrier was 41 kJ/mol (13%). The reaction enthalpies moved by a mean of 0.1 kJ/mol (0.04%). That leaves out 1 whose repeat hadn't ended.", "doubts": ["Some of these results are doubtful; see the notes after them."], "products_less_reactants": {"enthalpy_at_298_K_kJ_per_mol": {"ωB97M-V": 56.7, "PBE0-D3(BJ)": 64.1, "r²SCAN-D4": 61.8, "ωB97M(2)": 74.5, "CCSD(T)": 75.7}, "agreement": "The 5 values agree on its sign. They span 19 kJ/mol, or 33% of ωB97M-V's.", "its_parts_kJ_per_mol": {"ωB97M-V electronic energy": 56.9, "spin–orbit shift": 0.0, "PBE0-D3(BJ) zero-point energy": 4.3, "heating to 298 K": -4.6}, "PBE0-D3(BJ)_entropy_at_298_K_J_per_mol_K": 20, "ωB97M-V_Gibbs_energy_at_1_bar_kJ_per_mol": {"298 K": 51, "500 K": 45, "700 K": 39}, "D3(BJ)_dispersion's_part_of_PBE0's_value_kJ_per_mol": 11.5}, "barrier": {"path": "One step, in the reactant's spin, in which one molecule of the co-reactant binds to the centre, and passes a hydrogen to the leaving ligand's donor atom. No other mechanism was searched, and one may be faster. Any complex of the two reactants isn't calculated here. Where a Lewis acid meets a base such as NH3 or H2O, the barrier from their complex can be higher by 100 kJ/mol or more.", "search": "It's the lowest found in 24 tries with the learned potential OrbMol-v2, refined in PBE0-D3(BJ). Only the potential's own saddle, which lies close by, was followed downhill to both sides.", "check_against_measurements": "This kind of step is unchecked, as the check had no such case. A check on 9 measured activation energies (of β-hydride elimination from alkyls of B, Al and Ga, and of the decay of SiH4, Si2H6 and GeH4) missed its marks, as only 5 gave a saddle in PBE0. With ωB97M-V added for such saddles, 9 of the same cases give one, and ωB97M-V is off by a mean of 10 kJ/mol (6.3%), and most on Si2H6, whose saddle lies under its products. Its changes between like molecules are 83% off, and too few are clear for a verdict.", "notes": ["In enthalpy the saddle lies below the separate products, so parting those takes more than this barrier."], "from_the_separate_reactants_to_the_saddle_without_tunnelling": {"enthalpy_at_298_K_kJ_per_mol": {"ωB97M-V": 44.2, "PBE0-D3(BJ)": 38.0, "r²SCAN-D4": 27.6, "ωB97M(2)": 61.6, "CCSD(T)": 59.2}, "agreement": "The 5 values agree on its sign. They span 34 kJ/mol, or 77% of ωB97M-V's.", "its_parts_kJ_per_mol": {"ωB97M-V electronic energy": 51.4, "spin–orbit shift": 0.0, "PBE0-D3(BJ) zero-point energy": -1.1, "heating to 298 K": -6.1}, "PBE0-D3(BJ)_entropy_at_298_K_J_per_mol_K": -158, "ωB97M-V_Gibbs_energy_at_1_bar_kJ_per_mol": {"298 K": 91, "500 K": 123, "700 K": 154}, "D3(BJ)_dispersion's_part_of_PBE0's_value_kJ_per_mol": -8.9}, "saddle_in_PBE0-D3(BJ)": {"imaginary_wavenumber_cm⁻¹": 783, "breaking": [{"bond": "O–H", "length_Å": 1.406, "order": 0.29}, {"bond": "Cu–C", "length_Å": 3.03, "order": 0.0}], "forming": [{"bond": "C–H", "length_Å": 1.263, "order": 0.52}, {"bond": "Cu–O", "length_Å": 1.89, "order": 0.38}], "moving_hydrogen's_intrinsic_charge_e": 0.29, "centre's_intrinsic_charge_e": 1.18, "atoms_Å": "Cu 0.000 0.000 0.000; C 0.417 1.787 -2.412; C -0.994 2.015 -2.669; C -1.680 0.851 -2.492; C -0.734 -0.196 -2.224; C 0.545 0.349 -2.242; H 1.201 2.376 -2.873; H -1.432 2.987 -2.851; H -2.753 0.725 -2.517; H -0.971 -1.248 -2.156; H 1.477 -0.198 -2.208; C 0.250 -2.192 0.301; C -1.022 -1.768 0.792; C -0.790 -0.889 1.862; C 0.625 -0.792 2.050; C 1.258 -1.613 1.103; H 0.409 -2.867 -0.527; H -1.984 -2.066 0.405; H -1.542 -0.389 2.453; H 1.118 -0.161 2.773; H 2.322 -1.743 0.981; O 0.337 1.848 0.205; H 0.415 2.071 -1.181; H -0.371 2.319 0.646"}}, "rates": {"method": "Transition-state theory for this one path, with no tunnelling or recrossing, for a free precursor molecule in 100 Pa of the co-reactant. It's capped where the step or its reverse would outrun the collisions of hard spheres 5 Å across. Where the two bind by over about 90 kJ/mol, most of the precursor can be held as their complex, and reacts more slowly than this. It's the forward rate alone, in the high-pressure limit, so a small molecule at a reactor's pressure can be far slower, and a surface far faster. The rates aren't checked against measurements, and an error of 10 kJ/mol changes one 8-fold at 300 °C. The methods share their entropies, whose error can be tenfold too, and isn't in the spread.", "200 °C": {"log10_of_the_rate_per_s": {"ωB97M-V": -3.1, "PBE0-D3(BJ)": -2.4, "r²SCAN-D4": -1.3, "ωB97M(2)": -5.0, "CCSD(T)": -4.8}, "spread_across_methods_in_powers_of_ten": 3.7, "in_ωB97M-V": {"set_by": "the saddle", "ΔH_kJ_per_mol": 44, "log10_of_the_prefactor_of_exp(−ΔH/RT)_per_s": 1.8}}, "300 °C": {"log10_of_the_rate_per_s": {"ωB97M-V": -2.1, "PBE0-D3(BJ)": -1.6, "r²SCAN-D4": -0.6, "ωB97M(2)": -3.7, "CCSD(T)": -3.5}, "spread_across_methods_in_powers_of_ten": 3.1, "in_ωB97M-V": {"set_by": "the saddle", "ΔH_kJ_per_mol": 44, "log10_of_the_prefactor_of_exp(−ΔH/RT)_per_s": 1.9}}, "400 °C": {"log10_of_the_rate_per_s": {"ωB97M-V": -1.5, "PBE0-D3(BJ)": -1.0, "r²SCAN-D4": -0.2, "ωB97M(2)": -2.8, "CCSD(T)": -2.6}, "spread_across_methods_in_powers_of_ten": 2.6, "in_ωB97M-V": {"set_by": "the saddle", "ΔH_kJ_per_mol": 45, "log10_of_the_prefactor_of_exp(−ΔH/RT)_per_s": 2.0}}}, "species": [{"species": "CuCp2", "name": "bis(cyclopentadienyl)copper", "formula": "C10H10Cu", "spin": "doublet", "⟨S²⟩_in_ωB97M-V": 0.757, "starts_relaxed": {"by the learned potential": 32, "by DFT, until clearly higher": 1}, "in_PBE0-D3(BJ)": {"bonds_to_the_centre": [{"ligand": "Cp", "count": 2, "binds": "by 3 of its 5 possible donor atoms", "distances_Å": {"Cu–C": [2.054, 2.197, 2.199, 2.524, 2.525]}, "sum_of_those_bonds'_orders": 0.68, "ligand's_intrinsic_charge_e": -0.56}], "angles_degrees": {"Cp–Cu–Cp": [180]}, "centre's_charge_e": {"intrinsic": 1.12, "Bader": 0.74}, "centre's_intrinsic_spin_population": 0.35, "dipole_moment_D": 0.0, "highest_filled_level_eV": -5.58, "orbital_gap_eV": 2.68, "zero_point_energy_kJ_per_mol": 434.2, "entropy_at_298_K_J_per_mol_K": 433, "strongest_harmonic_infrared_bands_[cm⁻¹,km/mol]": [[749, 130], [794, 65], [850, 70], [1073, 55], [1377, 115]], "atoms_Å": "Cu 0.000 0.000 0.000; C 0.051 1.902 -1.099; C -1.185 1.468 -1.677; C -0.963 0.262 -2.319; C 0.416 -0.084 -2.158; C 1.062 0.974 -1.465; H 0.210 2.826 -0.564; H -2.132 1.974 -1.572; H -1.705 -0.349 -2.810; H 0.905 -0.951 -2.577; H 2.119 1.064 -1.269; C -0.043 -1.902 1.098; C -1.056 -0.978 1.465; C -0.413 0.082 2.159; C 0.967 -0.262 2.321; C 1.191 -1.467 1.677; H -0.200 -2.826 0.562; H -2.113 -1.070 1.270; H -0.904 0.947 2.578; H 1.707 0.350 2.812; H 2.140 -1.970 1.571"}}, {"species": "H2O", "name": "water", "formula": "H2O", "smiles": "O", "spin": "singlet"}, {"species": "CuCp(OH)", "name": "(cyclopentadienyl)(hydroxo)copper", "formula": "C5H6CuO", "spin": "doublet", "⟨S²⟩_in_ωB97M-V": 0.756, "starts_relaxed": {"by the learned potential": 32, "by DFT, until clearly higher": 1}, "in_PBE0-D3(BJ)": {"bonds_to_the_centre": [{"ligand": "Cp", "count": 1, "binds": "by 5 of its 5 possible donor atoms", "distances_Å": {"Cu–C": [2.161, 2.161, 2.163, 2.257, 2.258]}, "sum_of_those_bonds'_orders": 0.73, "ligand's_intrinsic_charge_e": -0.57}, {"ligand": "OH", "count": 1, "distances_Å": {"Cu–O": 1.767}, "bond_order": 0.66, "relaxed_force_constant_N_per_m": 336, "ligand's_intrinsic_charge_e": -0.57}], "angles_degrees": {"Cp–Cu–O": [170]}, "centre's_charge_e": {"intrinsic": 1.14, "Bader": 0.88}, "centre's_intrinsic_spin_population": 0.48, "dipole_moment_D": 2.24, "highest_filled_level_eV": -6.52, "orbital_gap_eV": 3.22, "zero_point_energy_kJ_per_mol": 251.5, "entropy_at_298_K_J_per_mol_K": 369, "strongest_harmonic_infrared_bands_[cm⁻¹,km/mol]": [[151, 72], [669, 93], [738, 87], [800, 84], [3900, 91]], "atoms_Å": "Cu 0.000 0.000 0.000; C 0.475 -0.581 2.129; C 1.530 -1.003 1.323; C 2.056 0.147 0.648; C 1.350 1.289 1.093; C 0.333 0.836 1.965; H -0.157 -1.208 2.739; H 1.869 -2.018 1.190; H 2.878 0.143 -0.051; H 1.525 2.309 0.789; H -0.403 1.454 2.456; O -1.144 -0.411 -1.283; H -1.327 0.302 -1.895"}}, {"species": "CpH", "name": "cyclopentadiene", "formula": "C5H6", "smiles": "C1=CCC=C1", "spin": "singlet"}], "notes_on_the_results": {"doubts": ["CCSD(T) is unsure for CuCp2, whose T1 diagnostic is 0.045.", "CCSD(T) is unsure for CuCp(OH), whose T1 diagnostic is 0.043.", "The DFT code warned of the saddle in CCSD(T) (large singles), so that method's value is less sure."]}, "run_times": ["search over shapes, conformers and spins, with the learned potential OrbMol-v2, 4 runs (3 to 21 atoms): 13 to 176 s each on 4 vCPUs (AMD EPYC, Intel Xeon).", "PBE0-D3(BJ) relaxations and vibrations, in the DFT code, 2 runs (13 to 21 atoms): 197 to 495 s each on 8 vCPUs (AMD EPYC).", "single points in four functionals, with PBE0's charges and bond orders, in the DFT code, 2 runs (13 to 21 atoms): 169 to 372 s each on 8 vCPUs (AMD EPYC).", "PBE0-D3(BJ) relaxations and vibrations, in the DFT code, 2 runs (3 to 11 atoms): 7 to 23 s each on 4 vCPUs (AMD EPYC).", "single points in four functionals, with PBE0's charges and bond orders, in the DFT code, 2 runs (3 to 11 atoms): 13 to 40 s each on 4 vCPUs (AMD EPYC).", "CCSD(T) in a triple-zeta basis, and MP2 in a quadruple-zeta one, in the DFT code, 2 runs (21 to 24 atoms): 105 to 139 s each on one H200.", "CCSD(T) in a triple-zeta basis, and MP2 in a quadruple-zeta one, in the DFT code (3 atoms): 3 s on 4 vCPUs (AMD EPYC).", "CCSD(T) in a triple-zeta basis, and MP2 in a quadruple-zeta one, in the DFT code (13 atoms): 1,361 s on 16 vCPUs (AMD EPYC).", "CCSD(T) in a triple-zeta basis, and MP2 in a quadruple-zeta one, in the DFT code (11 atoms): 24 s on 8 vCPUs (AMD EPYC).", "search for the saddle point, with the learned potential OrbMol-v2 (24 atoms): 735 s on 4 vCPUs (AMD EPYC).", "PBE0-D3(BJ) saddle search and vibrations, in the DFT code (24 atoms): 217 s on 16 vCPUs (AMD EPYC).", "single points in four functionals, with PBE0's charges and bond orders, in the DFT code (24 atoms): 159 s on 16 vCPUs (AMD EPYC)."]}